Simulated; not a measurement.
{"formula": "Fe2CoRh", "space_group": "P4/mmm", "property": "Bader charges", "method": {"name": "r²SCAN, with Bader's analysis of the density", "program": "our DFT code", "known_error": "In our tests on over 100 crystals, our DFT code's and VASP's mean charges of an element differed by 0.01 e in the median, and by about 0.3 e at most, in perchlorates, where our DFT code's match a calculation with all the electrons."}, "notes": ["A Bader charge is not an oxidation state: in a salt it's usually smaller, and in an alloy it also counts how the atoms share the space.", "Our own script averages the atoms' charges, and gives any maximum of the density on a bond between two like atoms of a non-metal or metalloid to those atoms.", "Electrons between the atoms, as in an electride, count as an atom's unless the density has a maximum there.", "The remaining notes are on the crystal's structure and ground state.", "r²SCAN puts the magnetic metals Cr, Fe and Co too low in energy beside many of their compounds, so one that has been made can seem unstable, most of all where that element is among its competing phases.", "r²SCAN can give a metal moments that are too large, or that the real one lacks, and can choose the wrong order."], "caution": "The crystal's structure or ground state is in some doubt; see the notes after the results.", "values": {"mean_charges_e": {"Fe": 0.46, "Co": -0.22, "Rh": -0.7}, "mean_basin_volumes_Å3": {"Fe": 10.7, "Co": 12.1, "Rh": 16.2}}, "structure": {"cell": {"a": 2.911, "c": 5.866}, "sites": [["Fe", "2g", 0, 0, 0.235], ["Co", "1c", 0.5, 0.5, 0], ["Rh", "1d", 0.5, 0.5, 0.5]], "relaxed_in": "r²SCAN", "starting_structure": "a calculated one from the Alexandria database"}, "ground_state": {"method": "r²SCAN", "program": "our DFT code", "energy_above_hull_meV_per_atom": 11, "magnetic_order": "ferromagnetic"}, "notes_on_the_results": {"notes": ["The remaining notes are on the crystal's structure and ground state.", "The ground state leaves out spin–orbit coupling, which is strong on Rh, and can change or remove the moments, and with them the order and any gap."]}, "run_times": {"this_property": ["Our DFT code, r²SCAN single point with Bader charges (4 atoms, 4,096 k-points, spin-polarised): 80 s on 4 vCPUs (AMD EPYC)."]}}